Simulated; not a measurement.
{"formula": "RbTlO2", "space_group": "R-3m", "property": "electronic permittivity and Born charges", "method": {"name": "HSE06 perturbation theory, with the ions held, on the structure from r²SCAN", "program": "dft", "known_error": "In our tests of HSE06 on 19 crystals without moments, the electronic permittivity was typically 2% from the measured one, and at worst 35% too low."}, "notes": ["The indices and the reflectance, at normal incidence, hold well below the gap and above the vibrations, and the polarisability is by Clausius and Mossotti's relation. A single permittivity is a mean over directions, and the single index and the reflectance follow from the mean electronic permittivity. The principal indices are listed lowest first, and the birefringence is their spread.", "Tensors have x along a and y in the plane of a and b, and a Born tensor is that of the atom at its site's listed position, with a row for each direction of the field.", "The structure's stability wasn't tested in HSE06.", "The values leave out spin–orbit coupling.", "The remaining notes are on the crystal's structure and ground state.", "The gap in r²SCAN is typically 20 to 30% too narrow, by our tests."], "caution": "Some of these results are doubtful; see the notes after them.", "values": {"electronic_permittivity": 4.37, "refractive_index": 2.09, "principal_refractive_indices": [1.882, 2.187, 2.187], "birefringence": 0.306, "reflectance_below_the_gap": 0.124, "electronic_polarisability_Å3_per_formula_unit": 8.5, "electronic_permittivity_tensor": [[4.78, 0, 0], [0, 4.78, 0], [0, 0, 3.54]], "born_charges_e": [{"site": "Rb", "mean": 1.33, "tensor": [[1.09, 0, 0], [0, 1.09, 0], [0, 0, 1.82]]}, {"site": "Tl", "mean": 3.32, "tensor": [[4.04, 0, 0], [0, 4.04, 0], [0, 0, 1.88]]}, {"site": "O", "mean": -2.32, "tensor": [[-2.56, 0, 0], [0, -2.56, 0], [0, 0, -1.85]]}]}, "structure": {"cell": {"a": 3.484, "c": 19.192}, "sites": [["Rb", "3a", 0, 0, 0], ["Tl", "3b", 0, 0, 0.5], ["O", "6c", 0, 0, 0.2281]], "relaxed_in": "r²SCAN", "starting_structure": "a calculated one from the Materials Project"}, "ground_state": {"method": "r²SCAN", "program": "dft", "energy_above_hull_meV_per_atom": 0, "magnetic_order": "none"}, "notes_on_the_results": {"notes": ["Where the gap without exact exchange is narrow or closed, as it is here, HSE06's electronic permittivity can be far off."]}, "run_times": {"this_property": ["HSE06 single point (4 atoms, 196 k-points): 9 s on 16 vCPUs (AMD EPYC).", "HSE06 DFPT permittivity and Born charges with their ground state (4 atoms, 196 k-points, further k-points of its own for the field's response): 24 s on 16 vCPUs (AMD EPYC).", "Together these used 8.8 vCPU-minutes."]}}